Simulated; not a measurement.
{"formula": "YNiRh2Ga4", "space_group": "R-3m", "property": "optical response and colour of a metal", "method": {"name": "r²SCAN", "program": "dft", "known_error": "In our tests on 21 metals, its reflectance near 633 nm missed the measured one by 4 percentage points in the median, but by 19 to 28 in copper, TiN and AuAl₂, and in an earlier test by 38 in VN."}, "notes": ["The spectrum is that of independent particles, without local fields or spin–orbit coupling. The free electrons' damping isn't calculated, but taken as 0.1 eV. The transitions between bands are smeared by 0.1 eV, and their lifetimes, which would smooth peaks and dips, are left out.", "A reflectance is a flat surface's at normal incidence, and the colour is that of its mirror reflection in daylight. They and ε are means over polarisations. The film is free-standing and has that mean ε, and the sunlight is AM1.5G. The sphere is far smaller than the wavelength, and a value for a range is a mean over photon energy.", "The lowest plasmon is taken as the first energy at which ε₁ rises through zero with an ε₂ under 2, or under 5 if that zero is sharp. The strongest peak of energy loss can lie far higher. Over 8 eV ε₁ often grazes zero, so the plasmon can be many eV wide, and another zero could have counted. Its energy hasn't been tested against measurement."], "structure": {"cell": {"a": 4.157, "c": 25.593}, "sites": [["Y", "3a", 0, 0, 0], ["Ni", "3b", 0, 0, 0.5], ["Rh", "6c", 0, 0, 0.2317], ["Ga", "6c", 0, 0, 0.1325], ["Ga", "6c", 0, 0, 0.4017]], "relaxed_in": "r²SCAN", "starting_structure": "a calculated one from the Alexandria database"}, "values": {"unscreened_plasma_energy_of_free_electrons_eV": 4.57, "least_unscreened_plasma_energy_over_polarisations_eV": 2.75, "polarisation_of_plasmon_and_onset": "across c", "lowest_plasmon_eV": 17.07, "interband_onset_eV": null, "reflectance_percent": {"450 nm": 41, "550 nm": 49, "633 nm": 55, "650 nm": 55}, "permittivity_at_633_nm": {"ε1": -3.9, "ε2": 15}, "interband_ε2": {"0.5 eV": 60, "0.75 eV": 59, "1 eV": 35, "1.25 eV": 26, "1.5 eV": 17, "2 eV": 14, "3 eV": 11, "5 eV": 7.5}, "plasmonic_quality_−ε1/ε2_at_633_nm": 0.26, "colour_CIELAB": {"L*": 76, "a*": 0, "b*": 8, "C*": 8}, "sunlight_absorbed_by_an_opaque_piece_percent": 40, "daylight_through_a_10_nm_film_percent": 33, "width_of_hyperbolic_range_eV": 0.0, "absorption_of_a_small_sphere_in_water_um2_per_um3": {"400 to 700 nm": 21, "700 to 1350 nm": 6.1}, "mean_interband_ε2_from_800_to_2500_nm": 39}, "ground_state": {"method": "r²SCAN", "program": "dft", "energy_above_hull_meV_per_atom": 82, "magnetic_order": "none"}, "notes_on_the_results": {"notes": ["The free electrons' plasma energy is 4.57 eV (5.2 across c and 2.8 along c). The plasmon is given for light polarised across c, where the crystal conducts best. That polarisation's ε₁ first rises through zero at 4.01 eV, but with an ε₂ of 6.7 that is too damped to count as a plasmon. The lowest zero that is sharp, or has little loss, is the plasmon at 17.07 eV.", "Up to 8 eV, the mean ε₂ of the transitions between bands has local peaks of 68 at 0.6 eV and 11 at 7.1 eV. For light polarised across c, the ε₂ of the transitions between bands is already over 1 at 0.3 eV, the lowest energy that is looked at, so no onset is given. A clear window, in which it stays under 1 just above the plasmon, is looked for only where the plasmon lies under 5 eV.", "At 633 nm, depending on the polarisation, it reflects 57% across c and 50% along c, a contrast of 7 points.", "The absorption of a small sphere of it in water has no strong, clear peak between 0.5 and 5 eV, but rises to 48 μm² per μm³ by 5 eV. The sphere's plasmon needs ε₁ near −3.5 and a small ε₂.", "From 2.45 eV to 4.01 eV, ε₁ is negative for one polarisation and positive for another, and that is the widest of several such stretches. But to count as hyperbolic it has to be larger in size than ε₂ in both, and no such range is 0.05 eV wide. Within that stretch it comes nearest at 2.60 eV, where ε is −2.1 + 10i across c and 1.8 + 8.4i along c."]}, "run_times": {"this_property": ["r²SCAN single point with independent-particle optics (8 atoms, 512 k-points, 118 bands, k·p interpolation between the k-points): 84 s on 4 vCPUs (Intel Xeon)."]}}